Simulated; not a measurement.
{"formula": "Cs3B6H12Se4Br", "space_group": "P6_3mc", "property": "point defect", "of": {"defect": "Be on B's site", "site": ["B", "6c", 0.4363, 0.5637, 0.6689]}, "method": {"name": "r²SCAN supercell at one k-point, searched from several starting structures in PBEsol, corrected for its size, and set against HSE06's band edges", "program": "VASP 6.6.1, with our DFT code for the band edges and the permittivity, and pydefect 0.10.1 for the correction", "known_error": "Twenty-four acceptors' levels were 0.26 eV from measured ones on average, and mostly too deep; formation energies were 0.5 eV off for Schottky and Frenkel pairs, nearly all in halides, and a like calculation of neutral oxygen vacancies was 0.8 eV off."}, "notes": ["Charges from +1 to −1 were calculated, in a supercell of 104 atoms whose images lie 10.7 Å apart. There, at one mean-value k-point, away from Γ, VASP relaxed eleven defect structures with PBEsol, and then, with r²SCAN, the best at each charge that the defect held. A relaxation stops, often at its first step in the second functional, once it is predicted to gain under 4 meV more in the first or 8 meV in the second, and that gain is counted. One that runs out of steps may have up to 50 meV left. The size correction (after Kumagai and Oba) uses a static permittivity of 5.4 to 5.9 by axis. Of two sites it is on the one that is lowest at a charge of −1, by 0.13 eV in PBEsol. Its other charges were started only there, and on another site its levels may differ.", "This Be has no valence electron left to give once the defect's charge is −1, so at +1 the further holes are on the host's atoms. Only the nearest neighbours are listed, so longer bonds may be left out. HSE06 often makes so wide a gap too narrow, by a few tenths of an eV or, in the widest, by over 2 eV, so levels may lie further from one edge or both than is given, and one just inside the true gap may be missed. The edges' error also passes into the formation energies of charged states, and of those with a shallow or localised carrier.", "The remaining notes are on the crystal's structure and ground state.", "The gap in r²SCAN is typically 20 to 30% too narrow, by our tests."], "caution": "Some of these results are doubtful; see the notes after them.", "values": {"host_band_gap_eV": 5.62, "stable_charges": [1, -1], "further_charges_may_be_stable": true, "transition_levels": [{"charges": "+1/-1", "above_valence_band_eV": 2.15, "below_conduction_band_eV": 3.47}], "formation_energy_with_fermi_level_at_valence_band_top_eV": {"+1": 0.53, "-1": 4.83}, "formation_energy_with_fermi_level_in_mid_gap_eV": 2.02, "growth_for_these_energies": {"chemical_potentials_from_elements_at_0_K_eV": {"Be": -1.79, "B": -0.4}, "in_equilibrium_with": ["solid CsBr from the Materials Project", "solid Cs₃(B₁₂H₁₂)Br from the Materials Project", "solid BeSe from the Materials Project", "solid Cs₄B₉Se₉ from the Materials Project", "solid Cs₃BeBr₅ (structure by analogy)"]}}, "structure": {"cell": {"a": 10.721, "c": 8.887}, "sites": [["Cs", "6c", 0.1558, 0.8442, 0], ["B", "6c", 0.2308, 0.7692, 0.3657], ["B", "6c", 0.4363, 0.5637, 0.6689], ["H", "6c", 0.4338, 0.5662, 0.8046], ["H", "6c", 0.4963, 0.5037, 0.6174], ["H", "12d", 0.1076, 0.4044, 0.3236], ["Se", "2b", "1/3", "2/3", 0.2765], ["Se", "6c", 0.2258, 0.7742, 0.5969], ["Br", "2a", 0, 0, 0.254]], "relaxed_in": "r²SCAN", "starting_structure": "a calculated one from the Materials Project"}, "ground_state": {"method": "r²SCAN", "program": "our DFT code", "energy_above_hull_meV_per_atom": 0, "magnetic_order": "none"}, "notes_on_the_results": {"notes": ["Aligned by the mean electrostatic potential, HSE06's valence-band top lies 0.38 eV below r²SCAN's, and its conduction-band bottom 0.23 eV above r²SCAN's, whose gap is 5.01 eV with the supercell's settings. Unless it is said below, a deep level stays put while those edges move, so its depth changes by that edge's shift.", "The level (+1/−1) takes more than one electron at once, but there the charge 0 lies 0.07 eV higher with its hole self-trapped (and its self-interaction taken out), so near that a negative U isn't shown.", "At a charge of −1, it has 2 H at 1.41 Å, where B had 2 H at 1.21 Å. At a charge of +1, it has 3 H at 1.53 to 1.64 Å and 2 Se at 2.12 Å, where B had 2 H at 1.21 Å and 2 Se at 2.06 Å, and lies 0.8 Å off the site, and 3 H atoms have moved 1.5 to 1.9 Å off their sites, and two H have formed a bond of 0.80 Å.", "By these energies the crystal can't form from Br₂ and H₂ at 1000 K and 1 bar (−1.08 eV for Br and −0.71 eV for H), so the growth that needs the least of those gases is taken, whether or not it is the best.", "The following capture's numbers are only for information, and aren't settled, since one of its two states is never stable. At a charge of 0 the defect can capture an electron from the conduction-band bottom, which frees 3.54 eV. The atoms then move, by 5.1 amu^½ Å in mass-weighted distance, and give 0.90 eV to phonons, so the emission peaks at 2.64 eV. Of that relaxation, 0.17 eV is the correction for the cell's size, mostly for the ions' polarisation beyond it. The motion and its forces are only those within the cell. By the forces that set off that motion, the phonons' mean energy is 47 meV, and so the Huang–Rhys factor is 19. That makes the band 0.48 eV wide at half its height in the cold, and 0.57 eV at 300 K. The two states' parabolas cross 1.9 eV up, which is the classical barrier to capture without light. Any error in HSE06's gap passes into these energies. This capture is at the level (0/−1), 2.08 eV above the valence-band top and 3.54 eV below the conduction-band bottom. That isn't among the levels above, since the state at a charge of 0 misses being stable by 0.07 eV where it comes nearest. In that state the hole traps itself. It is shared by two Se, which close from 3.66 to 3.12 Å and hold 39% of its orbital each.", "With the Fermi level at the valence-band top, the formation energy is 2.75 eV at a charge of 0. By these runs that charge is never stable.", "With the Fermi level less than 0.79 eV below the conduction-band bottom its energy is below zero, so it would form until it had pushed the Fermi level back. The supercell's shape and volume were held, and the strain around this Be reaches its images, so the formation energies may be too high or too low."]}, "run_times": {"this_property": ["Our DFT code, r²SCAN single point (52 atoms, 3×3×3 k-mesh): 54 s on 4 vCPUs (Intel Xeon).", "Our DFT code, HSE06 single point with band energies (52 atoms, 12 k-points, bands at 2 k-points): 2.2 min on 32 vCPUs (AMD EPYC).", "Our DFT code, r²SCAN single point with band energies (52 atoms, 36 k-points, bands at 4 k-points): 12 s on 16 vCPUs (AMD EPYC).", "Our DFT code, r²SCAN DFPT Γ-point phonons, permittivity and Born charges with their ground state (52 atoms, 3×3×3 k-mesh, further k-points of its own for the field's response): 4.3 min on 16 vCPUs (Intel Xeon).", "pydefect, finite-size charge corrections, 20 runs: 2 to 3 s each on 4 vCPUs, summing to 41 s.", "Its runs, timed or not, include those on the perfect crystal, and any on an element, but not those behind its hull of competing phases."]}}